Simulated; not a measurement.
{"formula": "TiSnF6", "space_group": "C2/m", "property": "refractive index and optical absorption", "method": {"name": "r²SCAN by independent particles, moved to HSE06's gap, without excitons, local fields, phonons or spin–orbit coupling", "program": "dft", "known_error": "In our tests on 54 crystals with direct gaps over 1.2 eV, it missed the refractive index measured below the gap by 3% on average, while Abbe numbers were about a quarter too high, and absorption near the edge was often only half the measured."}, "notes": ["The onsets share the error of HSE06's gap. We have no test on such crystals, and in our tests on other compounds of early transition metals HSE06 was usually wider than the measured gap, mostly an edge of absorption, by 0.4 to 1.0 eV.", "Coordinates of k are in the reciprocal axes of the conventional cell.", "The remaining notes are on the crystal's structure and ground state.", "The gap of a halide in r²SCAN is typically 25 to 35% too narrow, by our tests."], "caution": "The crystal's structure or ground state is in some doubt; see the notes after the results.", "values": {"refractive_index_at_long_wavelengths": 1.67, "electronic_permittivity": 2.77, "refractive_index_at_589_nm": 1.71, "refractive_index_at_589_nm_by_polarisation": {"at 14° from c": 1.7, "along b": 1.71, "at 48° from a": 1.72}, "birefringence_at_long_wavelengths": 0.011, "birefringence_at_589_nm": 0.017, "abbe_number": 20, "onset_of_direct_absorption_at_1_per_μm_eV": 3.87, "onset_above_band_gap_eV": 0.07, "onset_of_direct_absorption_at_10_per_μm_eV": 4.04, "direct_absorption_at_589_nm_per_μm": 0, "efficiency_of_an_ideal_solar_cell_0.5_μm_thick_by_direct_absorption_percent": 0.1}, "structure": {"cell": {"a": 9.772, "b": 6.036, "c": 5.734, "beta": 124.14}, "sites": [["Ti", "2a", 0, 0, 0], ["Sn", "2d", 0, 0.5, 0.5], ["F", "4i", 0.2185, 0, 0.0991], ["F", "8j", 0.056, 0.2195, 0.2712]], "relaxed_in": "r²SCAN", "starting_structure": "a calculated one from the Alexandria database"}, "ground_state": {"method": "r²SCAN", "program": "dft", "energy_above_hull_meV_per_atom": 45, "magnetic_order": "none"}, "notes_on_the_results": {"notes": ["Every transition is moved up by 1.11 eV, which makes the least direct gap 3.86 eV, as in HSE06. The band gap in HSE06 is 3.80 eV, and without phonons nothing is absorbed between the two.", "The transition across r²SCAN's least direct gap, at the zone-boundary point k = (1, 0, −0.5), is weak: its Kane energy 2|p|²/m is 0.50 eV, as a mean over polarisations. The first transition at that point whose mean Kane energy is 1 eV or more lies 1.83 eV higher.", "The polarisations' onsets lie close together: their spread, from where one reaches 1 per μm to where all do, is 0.04 eV.", "Up to 11 eV, the mean ε₂, smoothed by 0.1 eV, has 5 peaks, of which the lowest in energy and the most prominent are 1.9 at 4.2 eV, 3.9 at 6.3 eV, 6.9 at 7.3 eV and 2.8 at 10.4 eV.", "The remaining notes are on the crystal's structure and ground state.", "The crystal's relaxation moved far from the starting structure.", "The crystal lies 45 meV per atom above another structure of this formula, one from our own calculations in space group P-1."]}, "run_times": {"this_property": ["HSE06 single point with band energies (8 atoms, 4×4×4 k-mesh, bands at 1 k-point): 10 s on 16 vCPUs (AMD EPYC).", "r²SCAN single point with independent-particle optics (8 atoms, 5×5×5 k-mesh, 68 bands, k·p interpolation between the k-points): 23 s on 4 vCPUs (AMD EPYC).", "r²SCAN single point with independent-particle optics (8 atoms, 5×5×5 k-mesh, 1 k-point for the optics, 20 empty bands): 8 s on 4 vCPUs (AMD EPYC).", "Together these used 4.7 vCPU-minutes."]}}